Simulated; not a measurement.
{"formula": "CeNiSn2", "space_group": "Cmcm", "property": "plasma frequency and Fermi velocity", "method": {"name": "r²SCAN", "program": "The DFT code and BoltzTraP2 26.3.1", "known_error": "In our tests on 28 metals, its plasma frequencies missed the measured ones by 13% in the median and were mostly too high, most of all in the magnets Fe and FeSn, at 1.7 and 2.6 times the measured."}, "notes": ["BoltzTraP2 interpolated the bands from 13922 irreducible k-points. The sums over the Fermi surface are at 300 K, without spin–orbit coupling. The plasma frequency is Drude's, unscreened. All electrons are taken to have one mean free path λ, which isn't calculated. Correlations that make electrons heavier are left out.", "These are the figures of the magnetic order that is given, and can change much with that order.", "Where Ce's 4f states lie at the Fermi level, their correlation can make the real velocity and plasma frequency far lower.", "The remaining notes are on the crystal's structure and ground state.", "r²SCAN leaves the 4f electron of trivalent Ce at the Fermi level, which can make an insulator a metal. A partly filled 4f shell has several states in r²SCAN, and a calculation can end in one that is up to 0.1 eV per atom above the lowest.", "r²SCAN can give a metal moments that are too large, or that the real one lacks, and can choose the wrong order."], "caution": "The crystal's structure or ground state is in some doubt; see the notes after the results.", "values": {"plasma_frequency_eV": 3.37, "rms_fermi_velocity_1e5_m_per_s": 4.24, "resistivity_times_mean_free_path_1e-16_ohm_m2": 19.7, "lowest_plasma_frequency_eV": 3.07, "highest_plasma_frequency_eV": 3.62, "resistivity_times_mean_free_path_along_best_axis_1e-16_ohm_m2": 17.3, "resistivity_times_mean_free_path_along_worst_axis_1e-16_ohm_m2": 23.0}, "structure": {"cell": {"a": 4.49, "b": 18.172, "c": 4.533}, "sites": [["Ce", "4c", 0, 0.1108, 0.25], ["Ni", "4c", 0, 0.3179, 0.25], ["Sn", "4c", 0, 0.4534, 0.25], ["Sn", "4c", 0, 0.7493, 0.25]], "relaxed_in": "r²SCAN", "starting_structure": "a calculated one from the Materials Project"}, "ground_state": {"method": "r²SCAN", "program": "dft", "energy_above_hull_meV_per_atom": 0, "magnetic_order": "antiferromagnetic", "kind_of_order_is_decided_in_this_method": false}, "notes_on_the_results": {"notes": ["The plasma frequency is 3.62 eV along c, 3.39 along a and 3.07 along b, with a root mean square of 3.37. On their own k-mesh, these sums have 0.56 states per eV and atom at the Fermi level.", "The resistivity times λ is 17.3 × 10⁻¹⁶ Ω m² along c, 19.6 along a and 23.0 along b, with a harmonic mean of 19.7.", "The remaining notes are on the crystal's structure and ground state.", "The magnetic order is undecided, since the states that were compared may fill their orbitals differently.", "A further run with spin–orbit coupling ended with markedly other moments than the ground state's, which may or may not be the coupling's doing."]}, "run_times": {"this_property": ["r²SCAN single point with band energies, 54 runs (16 atoms, 240 k-points, spin-polarised): from 6.7 min (bands at 504 k-points) to 19 min (bands at 458 k-points) on 16 vCPUs (AMD EPYC), summing to 8.3 h.", "BoltzTraP2, band interpolation and Boltzmann transport, 4 runs (16 atoms, 18 bands): from 5 s (122 irreducible k-points) to 24 s (2,289 irreducible k-points) on 4 vCPUs, summing to 41 s.", "BoltzTraP2, band interpolation and Boltzmann transport, 2 runs (16 atoms, 18 bands): 1.9 min (6,556 irreducible k-points) and 11 min (13,922 irreducible k-points) on 32 vCPUs (AMD EPYC).", "Together these used 141 vCPU-hours."]}}